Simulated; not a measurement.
{"formula": "MnPd", "space_group": "P4/mmm", "property": "plasma frequency and Fermi velocity", "method": {"name": "r²SCAN", "program": "The DFT code and BoltzTraP2 26.3.1", "known_error": "In our tests on 28 metals, its plasma frequencies missed the measured ones by 13% in the median and were mostly too high, most of all in the magnets Fe and FeSn, at 1.7 and 2.6 times the measured."}, "notes": ["BoltzTraP2 interpolated the bands from 315 irreducible k-points. The sums over the Fermi surface are at 300 K, without spin–orbit coupling. The plasma frequency is Drude's, unscreened. All electrons are taken to have one mean free path λ, which isn't calculated. Correlations that make electrons heavier are left out.", "These are the figures of the magnetic order that is given, and can change much with that order.", "The remaining notes are on the crystal's structure and ground state.", "r²SCAN can give a metal moments that are too large, or that the real one lacks, and can choose the wrong order.", "r²SCAN's large moments on Mn made several metals' volumes over 5% too large in our tests."], "caution": "The crystal's structure or ground state is in some doubt; see the notes after the results.", "structure": {"cell": {"a": 2.847, "c": 3.626}, "sites": [["Mn", "1a", 0, 0, 0], ["Pd", "1d", 0.5, 0.5, 0.5]], "relaxed_in": "r²SCAN", "starting_structure": "a calculated one from the Materials Project"}, "values": {"plasma_frequency_eV": 2.79, "rms_fermi_velocity_1e5_m_per_s": 6.17, "resistivity_times_mean_free_path_1e-16_ohm_m2": 41.3, "lowest_plasma_frequency_eV": 2.54, "highest_plasma_frequency_eV": 2.9, "resistivity_times_mean_free_path_along_best_axis_1e-16_ohm_m2": 37.9, "resistivity_times_mean_free_path_along_worst_axis_1e-16_ohm_m2": 50.2}, "ground_state": {"method": "r²SCAN", "program": "dft", "energy_above_hull_meV_per_atom": 0, "magnetic_order": "antiferromagnetic"}, "notes_on_the_results": {"notes": ["The plasma frequency is 2.90 eV in the ab plane and 2.54 along c, with a root mean square of 2.79.", "The resistivity times λ is 37.9 × 10⁻¹⁶ Ω m² in the ab plane and 50.2 along c, with a harmonic mean of 41.3.", "The remaining notes are on the crystal's structure and ground state.", "The crystal's relaxation began in space group Pm-3m with 2 atoms in the primitive cell, and didn't keep that symmetry.", "Against the structure on which the magnetic orders were first compared, the lowest one's relaxation strains the crystal by up to 15.3%."]}, "run_times": {"this_property": ["r²SCAN single point with band energies, 3 runs (4 atoms, 3,528 k-points, spin-polarised): from 15 s (bands at 125 k-points) to 18 s (bands at 320 k-points) on 16 vCPUs (AMD EPYC), summing to 49 s.", "BoltzTraP2, band interpolation and Boltzmann transport, 2 runs (4 atoms, 6 bands): 11 s (315 irreducible k-points) and 12 s (125 irreducible k-points) on 4 vCPUs (AMD EPYC).", "Together these used 15 vCPU-minutes."]}}